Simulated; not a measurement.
{"formula": "CoHf4S8", "space_group": "C2/m", "property": "magnetic ground state among collinear orders", "method": {"name": "r²SCAN", "program": "dft", "known_error": "On metals of V to Ni other than oxides and halides in our tests, it told rightly whether a magnet has a net moment or is an antiferromagnet in 82 of 96, made strong magnets' net moments 14% too large on average, and gave moments to 13 of 22 that have no magnetic order. Its competing phases and elements may have used any of our builds. Put on one zero, their energies agreed within 0.13 meV per atom in nine of ten, but about one magnetic run in fifty ended in another state."}, "notes": ["The moments are spins alone, and a site's is that within a sphere whose radius is about 0.4 of its atom's shortest bond.", "The values with spin–orbit coupling rest on a further run, with no atom moved and the spins started along c. All the others leave it out.", "Moments that are too large can reverse the polarisation's sign, as they do in iron.", "In our tests r²SCAN made most magnetic metals' net moments too large, a few by over half. A weak moment can be several times too large, and even a large one may not be real.", "Without a U, r²SCAN can turn an insulating sulfide or selenide with moments into a metal, as r²SCAN did GaV₄S₈ in our tests, though most such metals had no gap in HSE06 either.", "r²SCAN puts the magnetic metals Cr, Fe and Co too low in energy beside many of their compounds, so this crystal's energy above the hull may be too high."], "caution": "Some of these results are doubtful; see the notes after them.", "structure": {"cell": {"a": 11.635, "b": 7.2, "c": 8.514, "beta": 132.97}, "sites": [["Co", "2a", 0, 0, 0], ["Hf", "4h", 0, 0.2549, 0.5], ["Hf", "4i", 0.2579, 0, 0.0033], ["S", "4i", 0.037, 0, 0.3273], ["S", "4i", 0.4535, 0, 0.6638], ["S", "8j", 0.2043, 0.244, 0.1657]], "relaxed_in": "r²SCAN", "starting_structure": "a guess, made by putting other elements into another crystal's structure, and relaxing or resizing it with learned potentials"}, "values": {"magnetic_order": "ferromagnetic", "kind_of_order_is_decided_in_this_method": false, "net_moment_μB_per_formula_unit": 1.81, "magnetisation_T": 0.081, "site_moments_μB": {"Co": 1.85}, "spin_polarisation_at_fermi_level_percent": -3, "with_spin_orbit": {"sizes_of_spin_moments_μB": {"Co": 1.85}, "net_spin_moment_μB_per_formula_unit": 1.89}, "without_it_on_the_same_k_points": {"sizes_of_spin_moments_μB": {"Co": 1.86}, "net_spin_moment_μB_per_formula_unit": 1.89}, "list_of_orders": [{"order": "spins opposed in half of the Co–Co pairs at 6.84 Å and 2/3 at 7.20 Å", "energy_meV_per_magnetic_atom": -0.1}, {"order": "parallel spins", "energy_meV_per_magnetic_atom": 0}, {"order": "spins opposed in none of the Co–Co pairs at 6.84 Å and 2/3 at 7.20 Å", "energy_meV_per_magnetic_atom": 3.8}, {"order": "spins opposed in all of the Co–Co pairs at 6.84 Å and none at 7.20 Å", "energy_meV_per_magnetic_atom": 4.4}]}, "ground_state": {"method": "r²SCAN", "program": "dft", "energy_above_hull_meV_per_atom": 45}, "notes_on_the_results": {"notes": ["By their coarse meshes of k-points, the list's energies can be several meV off.", "The polarisation is averaged over about 0.1 eV, and is negative since it favours the minority spin.", "The magnetic order is undecided, since the lowest states are too close to rank with confidence. One of them has opposed spins and no net moment, and the values are for another.", "This is the lowest state found from six collinear starts. The list's distances and energies, per Co, are from rougher runs with fewer k-points, on the structure relaxed from parallel spins. With the full k-points, and relaxed only where that promised a gain, the best other state lies 2.1 meV per Co higher. The list leaves out further states, from +9.7 up.", "The ground state's Fermi level lies about 0.5 eV above a gap of about 0.4 eV, with 1 electron between them for every 13 atoms."]}}